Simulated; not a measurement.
{"formula": "Sr2Cu4As3P", "space_group": "P-4m2", "property": "plasma frequency and Fermi velocity", "method": {"name": "r²SCAN", "program": "The DFT code and BoltzTraP2 26.3.1", "known_error": "In our tests on 28 metals, its plasma frequencies missed the measured ones by 13% in the median and were mostly too high, most of all in the magnets Fe and FeSn, at 1.7 and 2.6 times the measured."}, "notes": ["BoltzTraP2 interpolated the bands from 720 irreducible k-points. The sums over the Fermi surface are at 300 K, without spin–orbit coupling. The plasma frequency is Drude's, unscreened. All electrons are taken to have one mean free path λ, which isn't calculated. Correlations that make electrons heavier are left out."], "structure": {"cell": {"a": 4.279, "c": 9.929}, "sites": [["Sr", "2g", 0, 0.5, 0.2501], ["Cu", "1a", 0, 0, 0], ["Cu", "1b", 0.5, 0.5, 0], ["Cu", "2g", 0, 0.5, 0.6171], ["As", "1c", 0.5, 0.5, 0.5], ["As", "2g", 0, 0.5, 0.8669], ["P", "1d", 0, 0, 0.5]], "relaxed_in": "r²SCAN", "starting_structure": "a calculated one from the Alexandria database"}, "values": {"plasma_frequency_eV": 4.51, "rms_fermi_velocity_1e5_m_per_s": 6.41, "resistivity_times_mean_free_path_1e-16_ohm_m2": 16.7, "lowest_plasma_frequency_eV": 2.24, "highest_plasma_frequency_eV": 5.29, "resistivity_times_mean_free_path_along_best_axis_1e-16_ohm_m2": 12.3, "resistivity_times_mean_free_path_along_worst_axis_1e-16_ohm_m2": 58.3}, "ground_state": {"method": "r²SCAN", "program": "dft", "energy_above_hull_meV_per_atom": 18, "magnetic_order": "none"}, "notes_on_the_results": {"notes": ["The plasma frequency is 5.29 eV in the ab plane and 2.24 along c, with a root mean square of 4.51. On their own k-mesh, these sums have 0.34 states per eV and atom at the Fermi level.", "The resistivity times λ is 12.3 × 10⁻¹⁶ Ω m² in the ab plane and 58.3 along c, with a harmonic mean of 16.7."]}, "run_times": {"this_property": ["r²SCAN single point with band energies (10 atoms, 256 k-points, bands at 50 k-points): 26 s on 4 vCPUs (AMD EPYC).", "r²SCAN single point with band energies, 6 runs (10 atoms, 256 k-points): from 13 s (bands at 126 k-points) to 36 s (bands at 320 k-points) on 16 vCPUs, summing to 2.7 min.", "BoltzTraP2, band interpolation and Boltzmann transport, 4 runs (10 atoms, 6 bands): from 5 s (50 irreducible k-points) to 8 s (720 irreducible k-points) on 4 vCPUs (AMD EPYC), summing to 27 s.", "Together these used 47 vCPU-minutes."]}}